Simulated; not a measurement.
{"series": "The ions of TiF₄₋ₙClₙ, in the gas", "what_changes": "the number of F ligands that Cl replaces, n", "about": "These values are gathered from the members' own records, and the series may have further members that aren't given here. A pair of members is compared in the methods that have both. The methods disagree on it if two put it in opposite orders, each by more than any stated margin, and it's otherwise too close to tell if one is within that margin. Signs are counted likewise. A percentage is null where the mean size is within the margin. Agreement between methods doesn't show that they're right.", "quantities": [{"quantity": "the vertical ionisation energy, in eV", "methods_and_checks": ["Single points in PySCF, in a triple-zeta basis with diffuse functions (quadruple zeta for CCSD(T)), on ωB97X-D3(BJ) structures, with a shared spin–orbit shift and, unless the value is vertical, zero-point energy. A member may never have been made. The check that follows covers only the members that are marked as within it. On 24 measured vertical ionisation energies of transition metals' compounds (d⁰ and d¹⁰ halides and oxides, metallocenes and two carbonyls), ωB97M-V is off by a mean of 0.22 eV (2.3%), which passes the limit of 5% that was set beforehand, as do its trends."], "members": [{"member": "TiF4", "note": "It's within the check.", "ωB97M-V": 15.35, "PBE0-D3(BJ)": 14.92, "r²SCAN-D4": 14.33, "B2GP-PLYP-D3(BJ)": 15.38, "CCSD(T)": 15.54}, {"member": "TiF3Cl", "note": "It's within the check.", "ωB97M-V": 12.71, "PBE0-D3(BJ)": 12.66, "r²SCAN-D4": 12.56, "B2GP-PLYP-D3(BJ)": 12.66, "CCSD(T)": 12.71}, {"member": "TiF2Cl2", "note": "It's within the check.", "ωB97M-V": 12.25, "PBE0-D3(BJ)": 11.98, "r²SCAN-D4": 11.81, "B2GP-PLYP-D3(BJ)": 12.19, "CCSD(T)": 12.27}, {"member": "TiFCl3", "note": "It's within the check.", "ωB97M-V": 11.95, "PBE0-D3(BJ)": 11.6, "r²SCAN-D4": 11.38, "B2GP-PLYP-D3(BJ)": 11.83, "CCSD(T)": 11.95}, {"member": "TiCl4", "note": "It's within the check.", "ωB97M-V": 11.83, "PBE0-D3(BJ)": 11.47, "r²SCAN-D4": 11.17, "B2GP-PLYP-D3(BJ)": 11.67, "CCSD(T)": 11.81}], "agreement": {"margin": 0.05, "all methods": {"on_each_member's_sign": {"agree": 5, "disagree": 0}, "on_each_pair's_order": {"agree": 10, "disagree": 0}}, "PBE0-D3(BJ) against ωB97M-V": {"on_each_member's_sign": {"agree": 5, "disagree": 0}, "on_each_pair's_order": {"agree": 10, "disagree": 0}, "mean_difference": -0.292, "mean_absolute_difference_as_percent_of_the_mean_size": 2.3, "mean_absolute_difference_in_changes_between_members_as_percent_of_their_mean_size": 10.9}, "r²SCAN-D4 against ωB97M-V": {"on_each_member's_sign": {"agree": 5, "disagree": 0}, "on_each_pair's_order": {"agree": 10, "disagree": 0}, "mean_difference": -0.568, "mean_absolute_difference_as_percent_of_the_mean_size": 4.4, "mean_absolute_difference_in_changes_between_members_as_percent_of_their_mean_size": 25.1}, "B2GP-PLYP-D3(BJ) against ωB97M-V": {"on_each_member's_sign": {"agree": 5, "disagree": 0}, "on_each_pair's_order": {"agree": 10, "disagree": 0}, "mean_difference": -0.072, "mean_absolute_difference_as_percent_of_the_mean_size": 0.7, "mean_absolute_difference_in_changes_between_members_as_percent_of_their_mean_size": 5.8}, "CCSD(T) against ωB97M-V": {"on_each_member's_sign": {"agree": 5, "disagree": 0}, "on_each_pair's_order": {"agree": 10, "disagree": 0}, "mean_difference": 0.038, "mean_absolute_difference_as_percent_of_the_mean_size": 0.4, "mean_absolute_difference_in_changes_between_members_as_percent_of_their_mean_size": 5.6}}}, {"quantity": "the adiabatic ionisation energy, in eV", "methods_and_checks": ["Single points in PySCF, in a triple-zeta basis with diffuse functions (quadruple zeta for CCSD(T)), on ωB97X-D3(BJ) structures, with a shared spin–orbit shift and, unless the value is vertical, zero-point energy. A member may never have been made. Each ion has the lowest form that any start reached. Other isomers weren't searched for, and may lie lower. The check that follows covers only the members that are marked as within it. On 23 measured adiabatic ionisation energies of transition metals' compounds (small oxides, carbonyls, Cp compounds and three monofluorides), ωB97M-V is off by a mean of 0.22 eV (2.9%), which passes the limit of 5% that was set beforehand, as do its trends."], "members": [{"member": "TiF4", "ωB97M-V": 14.38, "PBE0-D3(BJ)": 14.31, "r²SCAN-D4": 14.32, "B2GP-PLYP-D3(BJ)": 14.41, "CCSD(T)": 14.47}, {"member": "TiF3Cl", "ωB97M-V": 12.06, "PBE0-D3(BJ)": 12.04, "r²SCAN-D4": 12.06, "B2GP-PLYP-D3(BJ)": 12.04, "CCSD(T)": 12.1}, {"member": "TiF2Cl2", "ωB97M-V": 11.59, "PBE0-D3(BJ)": 11.43, "r²SCAN-D4": 11.4, "B2GP-PLYP-D3(BJ)": 11.61, "CCSD(T)": 11.7}, {"member": "TiFCl3", "ωB97M-V": 11.45, "PBE0-D3(BJ)": 11.29, "r²SCAN-D4": 11.25, "B2GP-PLYP-D3(BJ)": 11.44, "CCSD(T)": 11.55}, {"member": "TiCl4", "ωB97M-V": 11.32, "PBE0-D3(BJ)": 11.15, "r²SCAN-D4": 11.11, "B2GP-PLYP-D3(BJ)": 11.29, "CCSD(T)": 11.39}], "agreement": {"margin": 0.05, "all methods": {"on_each_member's_sign": {"agree": 5, "disagree": 0}, "on_each_pair's_order": {"agree": 10, "disagree": 0}}, "PBE0-D3(BJ) against ωB97M-V": {"on_each_member's_sign": {"agree": 5, "disagree": 0}, "on_each_pair's_order": {"agree": 10, "disagree": 0}, "mean_difference": -0.116, "mean_absolute_difference_as_percent_of_the_mean_size": 1.0, "mean_absolute_difference_in_changes_between_members_as_percent_of_their_mean_size": 5.8}, "r²SCAN-D4 against ωB97M-V": {"on_each_member's_sign": {"agree": 5, "disagree": 0}, "on_each_pair's_order": {"agree": 10, "disagree": 0}, "mean_difference": -0.132, "mean_absolute_difference_as_percent_of_the_mean_size": 1.1, "mean_absolute_difference_in_changes_between_members_as_percent_of_their_mean_size": 8.3}, "B2GP-PLYP-D3(BJ) against ωB97M-V": {"on_each_member's_sign": {"agree": 5, "disagree": 0}, "on_each_pair's_order": {"agree": 10, "disagree": 0}, "mean_difference": -0.002, "mean_absolute_difference_as_percent_of_the_mean_size": 0.2, "mean_absolute_difference_in_changes_between_members_as_percent_of_their_mean_size": 2.4}, "CCSD(T) against ωB97M-V": {"on_each_member's_sign": {"agree": 5, "disagree": 0}, "on_each_pair's_order": {"agree": 10, "disagree": 0}, "mean_difference": 0.082, "mean_absolute_difference_as_percent_of_the_mean_size": 0.7, "mean_absolute_difference_in_changes_between_members_as_percent_of_their_mean_size": 2.5}}}, {"quantity": "the adiabatic electron affinity, in eV", "methods_and_checks": ["Single points in PySCF, in a triple-zeta basis with diffuse functions (quadruple zeta for CCSD(T)), on ωB97X-D3(BJ) structures, with a shared spin–orbit shift and, unless the value is vertical, zero-point energy. A member may never have been made. Each ion has the lowest form that any start reached. Other isomers weren't searched for, and may lie lower. The check that follows covers only the members that are marked as within it. On 36 measured adiabatic electron affinities of transition metals' compounds (mostly oxides and carbonyls, with only two halides), ωB97M-V is off by a mean of 0.20 eV (9.8%), which passes the limit of 12% that was set beforehand, as do its trends."], "members": [{"member": "TiF4", "ωB97M-V": 1.76, "PBE0-D3(BJ)": 1.57, "r²SCAN-D4": 1.15, "B2GP-PLYP-D3(BJ)": 1.63, "CCSD(T)": 1.65}, {"member": "TiF3Cl", "ωB97M-V": 2.22, "PBE0-D3(BJ)": 2.0, "r²SCAN-D4": 1.58, "B2GP-PLYP-D3(BJ)": 2.03, "CCSD(T)": 2.05}, {"member": "TiF2Cl2", "ωB97M-V": 2.67, "PBE0-D3(BJ)": 2.42, "r²SCAN-D4": 2.0, "B2GP-PLYP-D3(BJ)": 2.39, "CCSD(T)": 2.43}, {"member": "TiFCl3", "note": "CCSD(T) is unsure, since its triples move it by 0.63 eV for this value.", "ωB97M-V": 2.91, "PBE0-D3(BJ)": 2.65, "r²SCAN-D4": 2.24, "B2GP-PLYP-D3(BJ)": 2.55, "CCSD(T)": 2.6}, {"member": "TiCl4", "note": "ωB97M-V is 0.38 eV from CCSD(T) for this value, so the main value is unsure. CCSD(T) is unsure, since its triples move it by 0.69 eV for this value.", "ωB97M-V": 3.11, "PBE0-D3(BJ)": 2.84, "r²SCAN-D4": 2.45, "B2GP-PLYP-D3(BJ)": 2.64, "CCSD(T)": 2.73}], "agreement": {"margin": 0.05, "all methods": {"on_each_member's_sign": {"agree": 5, "disagree": 0}, "on_each_pair's_order": {"agree": 10, "disagree": 0}}, "PBE0-D3(BJ) against ωB97M-V": {"on_each_member's_sign": {"agree": 5, "disagree": 0}, "on_each_pair's_order": {"agree": 10, "disagree": 0}, "mean_difference": -0.238, "mean_absolute_difference_as_percent_of_the_mean_size": 9.4, "mean_absolute_difference_in_changes_between_members_as_percent_of_their_mean_size": 5.9}, "r²SCAN-D4 against ωB97M-V": {"on_each_member's_sign": {"agree": 5, "disagree": 0}, "on_each_pair's_order": {"agree": 10, "disagree": 0}, "mean_difference": -0.65, "mean_absolute_difference_as_percent_of_the_mean_size": 25.7, "mean_absolute_difference_in_changes_between_members_as_percent_of_their_mean_size": 4.4}, "B2GP-PLYP-D3(BJ) against ωB97M-V": {"on_each_member's_sign": {"agree": 5, "disagree": 0}, "on_each_pair's_order": {"agree": 10, "disagree": 0}, "mean_difference": -0.286, "mean_absolute_difference_as_percent_of_the_mean_size": 11.3, "mean_absolute_difference_in_changes_between_members_as_percent_of_their_mean_size": 25.1}, "CCSD(T) against ωB97M-V": {"on_each_member's_sign": {"agree": 5, "disagree": 0}, "on_each_pair's_order": {"agree": 10, "disagree": 0}, "mean_difference": -0.242, "mean_absolute_difference_as_percent_of_the_mean_size": 9.6, "mean_absolute_difference_in_changes_between_members_as_percent_of_their_mean_size": 20.1}}}, {"quantity": "the peak of the total cross section for ionisation by electrons, in Å²", "methods_and_checks": ["The binary-encounter-Bethe (BEB) model, on PySCF's Hartree–Fock orbitals with its threshold moved to DFT's ionisation energy, or on G₀W₀'s levels from ωB97X-D3(BJ). Both have core potentials beyond Ne. On 1 measured peak cross section of a transition metal's compound, BEB on Hartree–Fock's levels is off by 0.30 Å² (2.0%), but that is too few to judge."], "members": [{"member": "TiF4", "BEB on Hartree–Fock's levels": 6.53, "BEB on G₀W₀'s levels": 7.68}, {"member": "TiF3Cl", "BEB on Hartree–Fock's levels": 8.16, "BEB on G₀W₀'s levels": 9.59}, {"member": "TiF2Cl2", "BEB on Hartree–Fock's levels": 10.0, "BEB on G₀W₀'s levels": 11.7}, {"member": "TiFCl3", "BEB on Hartree–Fock's levels": 12.1, "BEB on G₀W₀'s levels": 14.0}, {"member": "TiCl4", "BEB on Hartree–Fock's levels": 14.7, "BEB on G₀W₀'s levels": 16.5}], "agreement": {"BEB on G₀W₀'s levels against BEB on Hartree–Fock's levels": {"on_each_member's_sign": {"agree": 5, "disagree": 0}, "on_each_pair's_order": {"agree": 10, "disagree": 0}, "mean_difference": 1.6, "mean_absolute_difference_as_percent_of_the_mean_size": 15.5, "mean_absolute_difference_in_changes_between_members_as_percent_of_their_mean_size": 9.2}}}, {"quantity": "the mean static electronic polarisability, in Å³", "methods_and_checks": ["ωB97M-V without its VV10 term, in PySCF, with all electrons in x2c-TZVPPall and diffuse functions. The polarisability is the electronic part alone, from the dipole in small static fields. The check that follows covers only the members that are marked as within it. On 16 measured polarisabilities (of hydrides, halides, three metallocenes and OsO4), ωB97M-V is off by a mean of 0.31 Å³ (3.6%), which passes the limit of 6% that was set beforehand, as do its trends."], "members": [{"member": "TiF4", "ωB97M-V": 4.89}, {"member": "TiF3Cl", "ωB97M-V": 7.1}, {"member": "TiF2Cl2", "ωB97M-V": 9.36}, {"member": "TiFCl3", "ωB97M-V": 11.6}, {"member": "TiCl4", "ωB97M-V": 13.9}]}]}